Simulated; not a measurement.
{"formula": "Nb2P4O15", "space_group": "P2_1", "property": "point defect", "of": {"defect": "Mn on Nb's site", "site": ["Nb", "2a", 0.1961, 0, 0.4017]}, "method": {"name": "r²SCAN supercell at one k-point, searched from several starting structures in PBEsol, corrected for its size, and set against HSE06's band edges", "program": "VASP 6.6.1, with our DFT code for the band edges and the permittivity, and pydefect 0.10.1 for the correction", "known_error": "Twenty-nine levels of Ti to Cu, nearly all in tetrahedral semiconductors, were 0.2 eV from measured ones on average, but both in gaps of over 3.5 eV were 0.8 too high; formation energies were 0.5 eV off for Schottky and Frenkel pairs, nearly all in halides, and a like calculation of neutral oxygen vacancies was 0.8 eV off."}, "notes": ["Only the nearest neighbours are listed, so longer bonds may be left out.", "The remaining notes are on the crystal's structure and ground state.", "In a wide-gap oxide of Ti, V, Nb, Ta, Mo or W, the gap in r²SCAN is typically 0 to 15% below the measured edge of absorption, by our tests."], "caution": "Some of these results are doubtful; see the notes after them.", "values": {"stable_charges": null, "transition_levels": null}, "structure": {"cell": {"a": 8.435, "b": 6.649, "c": 10.951, "beta": 105.79}, "sites": [["Nb", "2a", 0.1961, 0, 0.4017], ["Nb", "2a", 0.2158, 0.9766, 0.8975], ["P", "2a", 0.1732, 0.6731, 0.1432], ["P", "2a", 0.1901, 0.2971, 0.6577], ["P", "2a", 0.413, 0.6149, 0.6113], ["P", "2a", 0.4163, 0.3512, 0.1456], ["O", "2a", 0.0153, 0.5566, 0.094], ["O", "2a", 0.0355, 0.4152, 0.5983], ["O", "2a", 0.1606, 0.2149, 0.3159], ["O", "2a", 0.1707, 0.809, 0.7769], ["O", "2a", 0.1735, 0.809, 0.2534], ["O", "2a", 0.1993, 0.2271, 0.7909], ["O", "2a", 0.2193, 0.1273, 0.5739], ["O", "2a", 0.2218, 0.7826, 0.0376], ["O", "2a", 0.2815, 0.7108, 0.5113], ["O", "2a", 0.3089, 0.1986, 0.0661], ["O", "2a", 0.319, 0.5193, 0.1975], ["O", "2a", 0.3451, 0.4425, 0.6823], ["O", "2a", 0.4463, 0.0215, 0.4294], ["O", "2a", 0.464, 0.957, 0.9143], ["O", "2a", 0.4818, 0.7692, 0.7213]], "relaxed_in": "r²SCAN", "starting_structure": "a calculated one from the Materials Project"}, "ground_state": {"method": "r²SCAN", "program": "our DFT code", "energy_above_hull_meV_per_atom": 15, "magnetic_order": "none"}, "notes_on_the_results": {"notes": ["Charges from +2 to −2 were calculated, in a supercell of 84 atoms whose images lie 10.7 Å apart. There, at one mean-value k-point, away from Γ, VASP relaxed 32 defect structures with PBEsol, and then, with r²SCAN, the best at each charge that the defect held. A relaxation stops, often at its first step in the second functional, once it is predicted to gain under 4 meV more in the first or 8 meV in the second, and that gain is counted. One that runs out of steps may have up to 50 meV left. The size correction (after Kumagai and Oba) uses a static permittivity of 6.6 to 8.3 by axis. Of three sites it is on the one that is lowest at a charge of +2, by 0.01 and 0.14 eV in PBEsol. Its other charges were started only there, and on another site its levels may differ. Of the four sites that Nb has, only three were calculated.", "The band edges are HSE06's, by our DFT code, 5.3 eV apart. Aligned by the mean electrostatic potential, HSE06's valence-band top lies 0.81 eV below r²SCAN's, and its conduction-band bottom 0.46 eV above r²SCAN's, whose gap is 4.08 eV with the supercell's settings. Unless it is said below, a deep level stays put while those edges move, so its depth changes by that edge's shift.", "The defect's levels aren't settled, since at a charge of +2 the whole cell rearranged. Started from the same rearrangement, the perfect supercell gains nothing that matters in PBEsol, so the rearrangement is the defect's own, and reaches too far for this cell.", "The study goes on without counting those runs of the defect, so none of the numbers below is settled. As the Fermi level rises through the gap, the defect's charge goes from +1 to 0, then −1, then −2. (+1/0) lies 1.26 eV above the valence-band top and 4.08 eV below the conduction-band bottom. (0/−1) lies 3.10 eV above the valence-band top and 2.24 eV below the conduction-band bottom. (−1/−2) lies 4.86 eV above the valence-band top and 0.48 eV below the conduction-band bottom.", "At a charge of +1, with one unpaired electron and 87% of the atoms' spin on one Mn and one O, it has 6 O at 1.75 to 1.93 Å, where Nb had 5 O at 1.69 to 2.05 Å, and 7 O atoms have moved 0.8 to 1.0 Å off their sites. At a charge of 0, with two unpaired electrons and 78% of the atoms' spin on one Mn, it has 6 O at 1.69 to 2.01 Å, where Nb had 5 O at 1.69 to 2.05 Å. At a charge of −1, with three unpaired electrons and 84% of the atoms' spin on one Mn, it has 5 O at 1.64 to 1.99 Å, where Nb had 5 O at 1.69 to 2.05 Å. At a charge of −2, with four unpaired electrons and 89% of the atoms' spin on one Mn, it has 5 O at 1.66 to 2.12 Å, where Nb had 5 O at 1.69 to 2.05 Å.", "Formation energy, not settled: 2.00 eV with the Fermi level in mid-gap (0.74 eV at the valence-band top and −0.72 eV at the conduction-band bottom), under the conditions of growth that favour the defect most, with chemical potentials, counted from the elements at 0 K, of −5.60 eV for Mn and −8.82 eV for Nb, in equilibrium with O₂ gas at 1000 K and 1 bar, solid P₂O₅ from the Materials Project, solid Nb₅O₂(PO₄)₇ and solid MnP₃O₉ from the Materials Project. Where the energy is below zero, the defect would form until it had moved the Fermi level. These energies put the crystal 15 meV per atom above its competing phases of other formulas, which is within the functional's error, so it is taken as level with them, which narrows the chemical potentials' range or fixes them.", "At a charge of −1 the defect can capture a hole from the valence-band top, which frees 3.10 eV. Its luminescence isn't settled, since its levels aren't, so these numbers are only for information. The atoms then move, by 1.9 amu^½ Å in mass-weighted distance, and give 0.79 eV to phonons, so the emission peaks at 2.31 eV. Of that relaxation, 0.39 eV is the correction for the cell's size, mostly for the ions' polarisation beyond it. The motion and its forces are only those within the cell. By the forces that set off that motion, the phonons' mean energy is 101 meV, and so the Huang–Rhys factor is 7.8. That makes the band 0.67 eV wide at half its height in the cold, and 0.68 eV at 300 K. The two states' parabolas cross 1.7 eV up, which is the classical barrier to capture without light. Any error in HSE06's gap passes into these energies.", "At a charge of +2 and +1 at least one starting structure didn't settle, or rearranged the whole cell, and is left out. Where Mn has a partly filled d or f shell, its levels are less sure, since r²SCAN misplaces such a shell.", "These further numbers aren't settled. Another state at a charge of +2 isn't counted, since the whole cell rearranged. If it is counted, then by r²SCAN's own states, at +2, +1, 0, −1 and −2, (+2/0) lies 1.58 eV above the valence-band top.", "The remaining notes are on the crystal's structure and ground state.", "The crystal's relaxation began in space group P1 with 42 atoms in the primitive cell, and ended within 0.03 Å of the higher symmetry of space group P2_1."]}, "run_times": {"this_property": ["Our DFT code, r²SCAN single point, 2 runs (42 atoms): 22 s (18 k-points) and 73 s (72 k-points) on 16 vCPUs (Intel Xeon).", "Our DFT code, HSE06 single point with band energies (42 atoms, 12 k-points, bands at 1 k-point): 7.6 min on 16 vCPUs (Intel Xeon).", "Our DFT code, r²SCAN single point with band energies (42 atoms, 45 k-points, bands at 4 k-points): 46 s on 16 vCPUs (Intel Xeon).", "Our DFT code, r²SCAN DFPT Γ-point phonons, permittivity and Born charges with their ground state (42 atoms, 18 k-points, further k-points of its own for the field's response): 4.5 min on 16 vCPUs (AMD EPYC).", "pydefect, finite-size charge corrections, 30 runs: 2 to 3 s each on 4 vCPUs, summing to 62 s.", "Its runs, timed or not, include those on the perfect crystal, and any on an element, but not those behind its hull of competing phases."]}}